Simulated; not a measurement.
{"formula": "W3Pt11", "space_group": "Amm2", "property": "plasma frequency and Fermi velocity", "method": {"name": "r²SCAN", "program": "The DFT code and BoltzTraP2 26.3.1", "known_error": "In our tests on 28 metals, its plasma frequencies missed the measured ones by 13% in the median and were mostly too high, most of all in the magnets Fe and FeSn, at 1.7 and 2.6 times the measured."}, "notes": ["BoltzTraP2 interpolated the bands from 432 irreducible k-points. The sums over the Fermi surface are at 300 K, without spin–orbit coupling. The plasma frequency is Drude's, unscreened. All electrons are taken to have one mean free path λ, which isn't calculated. Correlations that make electrons heavier are left out."], "values": {"plasma_frequency_eV": 2.74, "rms_fermi_velocity_1e5_m_per_s": 2.63, "resistivity_times_mean_free_path_1e-16_ohm_m2": 19.2, "lowest_plasma_frequency_eV": 2.22, "highest_plasma_frequency_eV": 3.22, "resistivity_times_mean_free_path_along_best_axis_1e-16_ohm_m2": 14.5, "resistivity_times_mean_free_path_along_worst_axis_1e-16_ohm_m2": 23.7}, "structure": {"cell": {"a": 4.57, "b": 19.346, "c": 4.826}, "sites": [["W", "2a", 0, 0, 0], ["W", "4e", 0.5, 0.1445, 0.3309], ["Pt", "2b", 0.5, 0, 0.3121], ["Pt", "4d", 0, 0.0705, 0.4996], ["Pt", "4d", 0, 0.141, 0.0122], ["Pt", "4d", 0, 0.2119, 0.4995], ["Pt", "4e", 0.5, 0.071, 0.8288], ["Pt", "4e", 0.5, 0.2148, 0.8289]], "relaxed_in": "r²SCAN", "starting_structure": "a calculated one from the Open Quantum Materials Database"}, "ground_state": {"method": "r²SCAN", "program": "dft", "energy_above_hull_meV_per_atom": 27, "magnetic_order": "none"}, "notes_on_the_results": {"notes": ["The plasma frequency is 3.22 eV along a, 2.68 along b and 2.22 along c, with a root mean square of 2.74. On their own k-mesh, these sums have 0.63 states per eV and atom at the Fermi level.", "The resistivity times λ is 14.5 × 10⁻¹⁶ Ω m² along a, 22.3 along b and 23.7 along c, with a harmonic mean of 19.2."]}, "run_times": {"this_property": ["r²SCAN single point with band energies, 5 runs (14 atoms, 192 k-points): from 16 s (bands at 194 k-points) to 73 s (bands at 320 k-points) on 16 vCPUs, summing to 3.4 min.", "BoltzTraP2, band interpolation and Boltzmann transport, 3 runs (14 atoms, 9 bands): from 3 s (70 irreducible k-points) to 4 s (432 irreducible k-points) on 4 vCPUs (Intel Xeon), summing to 10 s.", "Together these used 56 vCPU-minutes."]}}